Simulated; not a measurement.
{"reaction": "LaCp3(PMe3) → LaCp3 + PMe3", "what": "Loss of PMe3 from tris(cyclopentadienyl)(trimethylphosphine)lanthanum as a neutral molecule, in the gas", "ligands": {"Cp": "cyclopentadienyl", "PMe3": "trimethylphosphine"}, "about": "Each species is calculated as one uncharged molecule in vacuum, in its lowest form found, whatever its form in a real solid, liquid or vapour. Molecules are chosen to fill series, and some have never been made.", "series": ["Loss of L from LaCp3L as a neutral molecule, in the gas"], "method": {"program": "The DFT code, in Gaussian basis sets, with all electrons and scalar relativity (X2C).", "structures": "Shapes, conformers and spins were searched with the learned potential OrbMol-v2. The lowest few of each spin were then relaxed in PBE0-D3(BJ), which also gave the harmonic vibrations. That used x2c-TZVPPall on C and H, and the energies' basis on other atoms.", "energies": "Single points on those structures, each with a search for lower electronic states, in x2c-TZVPPall (quadruple zeta from K on) with added diffuse functions, and with no counterpoise correction. Open shells are unrestricted, and so is a singlet where that lowers it. Each species has the spin that is lowest in ωB97M-V, which is the main method. ωB97M(2) is a double hybrid.", "thermal_terms": "An ideal gas at 1 bar, of rigid rotors with PBE0-D3(BJ)'s unscaled harmonic vibrations. The entropy of modes under about 100 cm⁻¹ is damped by Grimme's formula. Only one conformer counts, so entropies and free energies of floppy molecules are rough. All the methods share these terms, and the spin–orbit shift.", "charges_and_bond_orders": "Intrinsic charges and spin populations come from the DFT code's own form of intrinsic atomic orbitals, and bond orders are Wiberg–Mayer indices in similar orbitals.", "spin_orbit_coupling": "Its shift is that of self-consistent two-component PBE0, in a triple-zeta basis with spin–orbit core potentials on heavy atoms. A light degenerate radical has its first-order lowering instead, and a free F, Cl or Br atom has its hydride's shift plus that lowering (an atom's from the DFT code's built-in PBE atom)."}, "check_against_measurements": "This reaction counts as unchecked, as the check had too few cases like it. On 25 measured binding enthalpies of neutral ligands (mostly CO on transition metals, and amines and ethers on group 13), ωB97M-V is off by a mean of 13 kJ/mol (12%), and misses the marks that were set beforehand.", "check_of_the_search": "Of 139 random reactions that were searched again, with 2.5 times the effort and other random starts, 0 of 263 species and 2 of 32 saddles came out over 4 kJ/mol lower. The largest fall in a barrier was 41 kJ/mol (13%). The reaction enthalpies moved by a mean of 0.1 kJ/mol (0.04%). That leaves out 1 whose repeat hadn't ended.", "products_less_reactants": {"enthalpy_at_298_K_kJ_per_mol": {"ωB97M-V": 88.1, "PBE0-D3(BJ)": 90.7, "r²SCAN-D4": 85.0, "ωB97M(2)": 90.1}, "agreement": "The 4 values agree on its sign. They span 6 kJ/mol, or 6% of ωB97M-V's.", "its_parts_kJ_per_mol": {"ωB97M-V electronic energy": 94.2, "spin–orbit shift": 0.0, "PBE0-D3(BJ) zero-point energy": -4.5, "heating to 298 K": -1.6}, "PBE0-D3(BJ)_entropy_at_298_K_J_per_mol_K": 169, "ωB97M-V_Gibbs_energy_at_1_bar_kJ_per_mol": {"298 K": 38, "500 K": 1, "700 K": -35}, "D3(BJ)_dispersion's_part_of_PBE0's_value_kJ_per_mol": 36.6}, "the_broken_bond_in_PBE0-D3(BJ)": {"ligand": "PMe3", "distances_Å": {"La–P": 3.067}, "bond_order": 0.45, "relaxed_force_constant_N_per_m": 56, "ligand's_intrinsic_charge_e": 0.27, "ligand's_Bader_charge_e": 0.09, "electronic_energy_to_part_the_unrelaxed_fragments_kJ_per_mol": 103, "their_relaxation_afterwards_kJ_per_mol": {"the rest": -4, "the ligand": -3}}, "ceilings_on_the_rate": {"method": "A rough ceiling, as no path was searched: the equilibrium constant, times the rate at which the two products would rejoin if every collision of hard spheres 5 Å across did so, and at most kT/h. A barrier to rejoining, a change of spin or the need to line up makes the real rate lower, perhaps by powers of ten. It's the forward rate alone, in the high-pressure limit, so a small molecule at a reactor's pressure can be far slower, and a surface far faster. The rates aren't checked against measurements, and an error of 10 kJ/mol changes one 8-fold at 300 °C. The methods share their entropies, whose error can be tenfold too, and isn't in the spread.", "200 °C": {"log10_of_the_rate_per_s": {"ωB97M-V": 9.0, "PBE0-D3(BJ)": 8.7, "r²SCAN-D4": 9.4, "ωB97M(2)": 8.8}, "spread_across_methods_in_powers_of_ten": 0.6, "in_ωB97M-V": {"set_by": "the products' parting", "ΔH_kJ_per_mol": 85, "log10_of_the_prefactor_of_exp(−ΔH/RT)_per_s": 18.4}}, "300 °C": {"log10_of_the_rate_per_s": {"ωB97M-V": 10.7, "PBE0-D3(BJ)": 10.5, "r²SCAN-D4": 11.0, "ωB97M(2)": 10.5}, "spread_across_methods_in_powers_of_ten": 0.5, "in_ωB97M-V": {"set_by": "the products' parting", "ΔH_kJ_per_mol": 84, "log10_of_the_prefactor_of_exp(−ΔH/RT)_per_s": 18.3}}, "400 °C": {"log10_of_the_rate_per_s": {"ωB97M-V": 11.9, "PBE0-D3(BJ)": 11.7, "r²SCAN-D4": 12.2, "ωB97M(2)": 11.8}, "spread_across_methods_in_powers_of_ten": 0.4, "in_ωB97M-V": {"set_by": "the products' parting", "ΔH_kJ_per_mol": 82, "log10_of_the_prefactor_of_exp(−ΔH/RT)_per_s": 18.3}}}, "species": [{"species": "LaCp3(PMe3)", "name": "tris(cyclopentadienyl)(trimethylphosphine)lanthanum", "formula": "C18H24LaP", "spin": "singlet", "starts_relaxed": {"by the learned potential": 48, "by DFT, until clearly higher": 1}, "in_PBE0-D3(BJ)": {"bonds_to_the_centre": [{"ligand": "Cp", "count": 3, "binds": "by 5 of its 5 possible donor atoms", "distances_Å": {"La–C": [2.818, 2.821, 2.841, 2.853, 2.859]}, "sum_of_those_bonds'_orders": 1.01, "ligand's_intrinsic_charge_e": -0.41}, {"ligand": "PMe3", "count": 1, "distances_Å": {"La–P": 3.067}, "bond_order": 0.45, "relaxed_force_constant_N_per_m": 56, "ligand's_intrinsic_charge_e": 0.27}], "angles_degrees": {"Cp–La–Cp": [119], "Cp–La–P": [96]}, "centre's_charge_e": {"intrinsic": 0.96, "Bader": 1.84}, "dipole_moment_D": 4.24, "highest_filled_level_eV": -5.65, "orbital_gap_eV": 5.17, "zero_point_energy_kJ_per_mol": 957.4, "entropy_at_298_K_J_per_mol_K": 646, "strongest_harmonic_infrared_bands_[cm⁻¹,km/mol]": [[254, 41], [772, 437], [781, 265], [970, 89], [1040, 90]], "atoms_Å": "La 0.000 0.000 0.000; C -1.221 -2.303 1.162; C -1.990 -2.052 0.013; C -1.191 -2.323 -1.120; C 0.071 -2.740 -0.667; C 0.058 -2.717 0.744; H -1.552 -2.196 2.183; H -3.031 -1.761 0.002; H -1.500 -2.241 -2.152; H 0.905 -3.030 -1.288; H 0.876 -3.003 1.391; C 1.036 -0.148 -2.653; C 2.157 -0.028 -1.811; C 2.166 1.279 -1.279; C 1.042 1.958 -1.775; C 0.342 1.073 -2.626; H 0.758 -1.024 -3.219; H 2.902 -0.791 -1.633; H 2.908 1.685 -0.607; H 0.770 2.981 -1.558; H -0.539 1.311 -3.205; C 0.735 2.194 1.672; C -0.651 2.066 1.867; C -0.887 0.856 2.558; C 0.354 0.241 2.786; C 1.358 1.061 2.228; H 1.233 3.016 1.181; H -1.397 2.797 1.591; H -1.850 0.479 2.870; H 0.514 -0.695 3.301; H 2.421 0.871 2.256; C -3.995 1.276 0.384; P -2.662 1.256 -0.865; C -3.501 0.481 -2.290; C -2.606 3.009 -1.375; H -3.667 1.841 1.257; H -4.210 0.257 0.705; H -4.907 1.727 -0.013; H -4.430 0.999 -2.537; H -3.721 -0.561 -2.059; H -2.840 0.500 -3.157; H -2.215 3.616 -0.558; H -3.596 3.376 -1.652; H -1.932 3.119 -2.225"}}, {"species": "LaCp3", "name": "tris(cyclopentadienyl)lanthanum", "formula": "C15H15La", "spin": "singlet", "starts_relaxed": {"by the learned potential": 32, "by DFT, until clearly higher": 1}, "in_PBE0-D3(BJ)": {"bonds_to_the_centre": [{"ligand": "Cp", "count": 3, "binds": "by 5 of its 5 possible donor atoms", "distances_Å": {"La–C": [2.808, 2.81, 2.814, 2.815, 2.832]}, "sum_of_those_bonds'_orders": 1.06, "ligand's_intrinsic_charge_e": -0.38}], "angles_degrees": {"Cp–La–Cp": [120]}, "centre's_charge_e": {"intrinsic": 1.15, "Bader": 1.88}, "dipole_moment_D": 0.01, "highest_filled_level_eV": -5.94, "orbital_gap_eV": 4.54, "zero_point_energy_kJ_per_mol": 657.5, "entropy_at_298_K_J_per_mol_K": 501, "strongest_harmonic_infrared_bands_[cm⁻¹,km/mol]": [[230, 32], [263, 60], [783, 587], [793, 90], [1039, 93]], "atoms_Å": "La 0.000 0.000 0.000; C -1.678 0.941 -2.046; C -0.981 -0.130 -2.630; C 0.368 0.259 -2.779; C 0.499 1.575 -2.300; C -0.761 1.994 -1.834; H -2.733 0.961 -1.811; H -1.404 -1.080 -2.923; H 1.156 -0.336 -3.221; H 1.406 2.159 -2.287; H -0.994 2.967 -1.423; C 2.585 -0.332 1.067; C 2.692 0.777 0.198; C 1.975 1.843 0.767; C 1.424 1.395 1.987; C 1.813 0.057 2.177; H 3.047 -1.299 0.923; H 3.238 0.803 -0.733; H 1.873 2.835 0.350; H 0.839 1.990 2.676; H 1.560 -0.564 3.022; C -1.232 -2.513 0.309; C -2.313 -1.632 0.126; C -2.390 -0.798 1.256; C -1.367 -1.179 2.152; C -0.651 -2.237 1.567; H -0.924 -3.291 -0.376; H -2.965 -1.597 -0.734; H -3.130 -0.027 1.427; H -1.177 -0.741 3.121; H 0.187 -2.757 2.007"}}, {"species": "PMe3", "name": "trimethylphosphine", "formula": "C3H9P", "smiles": "CP(C)C", "spin": "singlet"}], "run_times": ["search over shapes, conformers and spins, with the learned potential OrbMol-v2, 3 runs (13 to 44 atoms): 17 to 561 s each on 4 vCPUs (AMD EPYC).", "PBE0-D3(BJ) relaxations and vibrations, in the DFT code (44 atoms): 1,143 s on 32 vCPUs (Intel Xeon).", "single points in four functionals, with PBE0's charges and bond orders, in the DFT code (44 atoms): 629 s on 32 vCPUs (Intel Xeon).", "PBE0-D3(BJ) relaxations and vibrations, in the DFT code (31 atoms): 278 s on 16 vCPUs (AMD EPYC).", "single points in four functionals, with PBE0's charges and bond orders, in the DFT code (31 atoms): 197 s on 16 vCPUs (AMD EPYC).", "PBE0-D3(BJ) relaxations and vibrations, in the DFT code (13 atoms): 23 s on 4 vCPUs (AMD EPYC).", "single points in four functionals, with PBE0's charges and bond orders, in the DFT code (13 atoms): 56 s on 4 vCPUs (AMD EPYC).", "PBE0 single points without and with spin–orbit coupling, in the DFT code, 2 runs (31 to 44 atoms): 15 to 63 s each on 16 vCPUs (AMD EPYC).", "PBE0 single points without and with spin–orbit coupling, in the DFT code (13 atoms): 5 s on 4 vCPUs (AMD EPYC).", "PBE0-D3(BJ) single points of the two unrelaxed fragments, in the DFT code (31 atoms): 41 s on 16 vCPUs (AMD EPYC)."]}